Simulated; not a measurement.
{"formula": "Zn3Al2SeS5", "space_group": "R3", "property": "band gap under pressure", "method": {"name": "r²SCAN, from cells of slightly less and more volume with the shape and atoms relaxed, at 0 K", "program": "dft", "known_error": "In our tests of r²SCAN on nine mostly stiff crystals without moments, the gap's dE/d ln V was on average 1.0 eV from the measured one and its dE/dP 7 meV per GPa, though a soft crystal's error per GPa can be many times that."}, "notes": ["The remaining notes are on the crystal's structure and ground state.", "The gap in r²SCAN is typically 20 to 30% too narrow, by our tests."], "structure": {"cell": {"a": 6.637, "c": 18.379}, "sites": [["Zn", "9b", 0.0062, 0.3238, 0], ["Al", "3a", 0, 0, 0.165], ["Al", "3a", 0, 0, 0.5028], ["Se", "3a", 0, 0, 0.9435], ["S", "3a", 0, 0, 0.2894], ["S", "3a", 0, 0, 0.6277], ["S", "9b", 0.0244, 0.336, 0.1271]], "relaxed_in": "r²SCAN", "starting_structure": "a calculated one, made by putting other elements into a structure from the Materials Project or the Crystallography Open Database and relaxing it with the learned potential PET-OMat"}, "values": {"gap_slope_with_pressure_meV_per_GPa": 93.0, "gap_slope_with_log_volume_eV": -4.94, "least_direct_gap_slope_with_log_volume_eV": -4.93, "hydrostatic_bulk_modulus_GPa": 53.1}, "ground_state": {"method": "r²SCAN", "program": "dft", "energy_above_hull_meV_per_atom": 28, "band_gap_eV": 2.9, "magnetic_order": "none"}, "notes_on_the_results": {"notes": ["With 2% less and more volume (steps of 0.02 in ln V), and the shape and atoms relaxed, the pressure changes by +1.10 and −1.02 GPa, which is a bulk modulus of 53.1 GPa. Each 1% of volume changes a by 0.38% and c by 0.23%.", "The r²SCAN gap changes by +98 meV when squeezed and by −99 meV when stretched, so dE/d ln V is −4.94 eV and dE/dP is 93.0 meV per GPa.", "The least direct gap changes by +98 meV when squeezed and by −99 meV when stretched, so its dE/d ln V is −4.93 eV and its dE/dP is 93.0 meV per GPa."]}, "run_times": {"this_property": ["r²SCAN relaxation in a fixed cell, 5 runs (11 atoms, 196 k-points): from 8 s (1 step) to 20 s (5 steps) on 16 vCPUs (AMD EPYC), summing to 66 s.", "r²SCAN single point with band energies, 3 runs (11 atoms, 50 k-points, bands at 40 k-points): 16 to 17 s each on 4 vCPUs (AMD EPYC), summing to 50 s.", "Together these used 21 vCPU-minutes."]}}